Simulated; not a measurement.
{"formula": "RaSrMn2O6", "space_group": "P6_3/mmc", "property": "magnetic ground state among collinear orders", "method": {"name": "r²SCAN+U (U = 1.7 eV on Mn)", "program": "dft", "known_error": "On oxides and halides with a U in our tests, it told rightly whether a magnet has a net moment or is an antiferromagnet in 158 of 184, missed measured ordered moments by 0.3 μB on average, and gave an order to 10 of 11 that really have none."}, "notes": ["The moments are spins alone, and a site's is that within a sphere whose radius is about 0.4 of its atom's shortest bond.", "A label such as O2 counts that element's sites, in the structure's order.", "The values with spin–orbit coupling rest on a further run, with no atom moved and the spins started along c. All the others leave it out.", "Nearly all the compounds of Ra from which the hull is built are copies of like elements' compounds, so a missing competing phase is likelier than usual.", "In our tests on oxides, the gap in r²SCAN with a U missed measured ones by 0.5 eV on average, and was about as often too wide as too narrow."], "caution": "Some of these results are doubtful; see the notes after them.", "structure": {"cell": {"a": 5.64, "c": 9.128}, "sites": [["Ra", "2a", 0, 0, 0], ["Sr", "2c", "1/3", "2/3", 0.25], ["Mn", "4f", "1/3", "2/3", 0.6113], ["O", "6g", 0.5, 0, 0], ["O", "6h", 0.812, 0.624, 0.25]], "relaxed_in": "r²SCAN+U (U = 1.7 eV on Mn)", "starting_structure": "a guess, made by putting other elements into another crystal's structure, with its cell estimated from like compounds, by learned potentials and a fit to DFT's volumes"}, "values": {"magnetic_order": "antiferromagnetic", "kind_of_order_is_decided_in_this_method": true, "net_moment_μB_per_formula_unit": 0.0, "site_moments_μB": {"Mn": [2.57, -2.57], "O2": [0.06, -0.06]}, "with_spin_orbit": {"sizes_of_spin_moments_μB": {"Mn": 2.57}}, "without_it_on_the_same_k_points": {"sizes_of_spin_moments_μB": {"Mn": 2.57}}, "list_of_orders": [{"order": "spins opposed in all of the Mn–Mn pairs at 2.53 Å and all at 3.85 Å", "energy_meV_per_magnetic_atom": -53}, {"order": "the ground state's order (spins opposed in none of the Mn–Mn pairs at 2.53 Å and all at 3.85 Å)", "energy_meV_per_magnetic_atom": -53}, {"order": "spins opposed in all of the Mn–Mn pairs at 2.53 Å and 2/3 at 3.85 Å", "energy_meV_per_magnetic_atom": -37}, {"order": "spins opposed in none of the Mn–Mn pairs at 2.53 Å and 2/3 at 3.85 Å", "energy_meV_per_magnetic_atom": -37}, {"order": "parallel spins", "energy_meV_per_magnetic_atom": 0}]}, "ground_state": {"method": "r²SCAN+U", "program": "dft", "energy_above_hull_meV_per_atom": 31}, "notes_on_the_results": {"notes": ["By their coarse meshes of k-points, the list's energies can be several meV off.", "Spins are parallel out to 2.53 Å, and opposed in all of the Mn–Mn pairs at 3.84 Å. The spins form alternating (100) layers, 1.6 to 3.3 Å apart. The pairs that O bridges at over 140° are Mn–O–Mn at 3.84 Å (180°), all opposed.", "This is the lowest state found from ten collinear starts. The list's distances and energies, per Mn, are from rougher runs with fewer k-points, on the structure relaxed from parallel spins. With the two compared states relaxed and with the full k-points, this state lies 54 meV per Mn below parallel spins. The order that is lowest in the list has no final run to set against this one, so the pattern of the opposed spins is in doubt. The list leaves out further states, from −27 up."]}}